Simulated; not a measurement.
{"film": "Ru", "face": "Ru(0001)", "precursor": "Ru(CH2CHCH2)2(cod)", "co_reactants": ["HCHO"], "abbreviations": {"cod": "1,5-cyclooctadiene, C8H12"}, "about": "A calculated cycle of thermal atomic layer deposition (ALD), in growth on one face of the film itself, so it says nothing of nucleation on another material. Its values are calculated, and use a measurement only where they say so. The precursor and the process may never have been tried, and volatility wasn't calculated. * marks an adsorbed species, (g) a gas and (s) a solid. Formulas show which atoms are joined, and no multiple bonds.", "caveat": "In rev-vdW-DF2's tests of this slab with Cl, CO and an adatom, a finer k-mesh than the energies' moved an energy of adsorption by up to 0.01 eV (0.5%), a wider cell (where the site was the same) by 0.01 eV (0.6%), and more held layers by 0.07 eV (3.3%), where the percentages are of those energies' mean size.", "series": ["Thermal ALD on Ru(0001) with HCHO, in which the metal's precursor changes", "Thermal ALD on Ru(0001) from Ru(CH2CHCH2)2(cod), in which the co-reactant changes", "Thermal ALD from Ru(CH2CHCH2)2(cod) and HCHO, in which the film or its face changes"], "conditions": "Ru(CH2CHCH2)2(cod) at 10 Pa for 2 s, then HCHO at 100 Pa for 10 s, each followed by 5 s in vacuum.", "method": {"slab": "The slab was cut from the crystal at rev-vdW-DF2's lattice (a = 2.711, c = 4.276 Å), and is 6.4 Å thick, with its lowest 50% of atoms held.", "dft": "Plane-wave PAW DFT in our DFT code. Each adsorbed fragment and each step was calculated alone on a slab about 11 to 14 Å wide. Learned potentials proposed poses and paths, and rev-vdW-DF2 gave the structures and the adsorbates' harmonic vibrations. r²SCAN+rVV10, optB88-vdW and RPBE are single points on those. optB88-vdW is close kin to rev-vdW-DF2, so their agreement shows little. RPBE has no dispersion, and can leave a molecule unbound on those structures, which acts as a false barrier to its landing, so its kinetics means little for bulky precursors.", "network": "The steps were listed by rule: the loss of each ligand, the scissions of small fragments, chosen transfers of H and of ligands, and the ways to volatile products. A step outside that list may be faster. A metal complex or silane that any of our cycles doses is taken only in the pose in which it lands, even where a step makes it on the face. Some have a form that is lower by 0.2 to about 2 eV, so such a step can be far too slow. A larger ligand breaks down only by the one or two routes that a rough search with the learned potential PET-MAD found easiest, and takes H in one order. That choice matters: for one Ru precursor, adding other cycles' carbon fragments cut the growth 7 to 600 times, and the precursor's own deposition thousands of times.", "rates": "Harmonic transition-state theory, on the adsorbates' own modes less a saddle's lowest, with those under 50 cm⁻¹ raised to that, and ideal gases with their full entropy. There's no tunnelling, and equivalent paths count once. Diffusion and a molecule's landing in its adsorbed state are assumed to have no barrier. An atom joins or leaves a solid, with no barrier, as a bare adatom. On a flat face a lone one usually lies well above the solid, so the last ligand may leave more easily at a real step or island. A metal atom can also do so with one of the face's O, as at a kink, and in a further run with one halogen. Either can give etching, which may or may not be real. Where DFT's layers of a compound film's own elements, or of Al or Zn, gather into islands, atoms also pass straight between those and the solids, which can speed etching as well as growth, though a step's values are a lone adatom's. Other atoms first have to leave theirs.", "simulation": "Our own mean-field rate equations, with 15 sites a nm² and nothing fitted to measurements, ran from the clean face for up to 100 cycles. Residues can go on building up for thousands, so even a growth that isn't marked as still changing may later fall, or stop. By-products never return, one with a metal, Si or B but no C or H leaves no faster than its vapour pressure in that functional allows (where it isn't also a reactant, and the calculated solids and 100 Pa of O2 can make it up; RPBE's is often many powers of ten above the others', and can give false etching), and the face keeps its structure. In a cycle, residues stay on top and block the face, and a solid that their chemical potentials favour is only noted. The precursor was also run by itself, on the steps that all its cycles on this face share, and once more with its metal's carbides, nitrides, oxides and phosphides free to grow and one atomic layer of the film within reach. Any carbon of its own can also become graphite, with no barrier, in a third such run, and in no other. In those three its own O, and its N except on a nitride, are crowded as its other fragments are. No other solid has a surface of its own, so the model can miss the growth of an oxide that ends a real window. The cycles ended sooner only where they repeated exactly, or were very slow to integrate. Any others are marked as still changing if their deposit varied by over 5% plus 0.005 atoms a nm² in the last 30, unless they swing. A swing's mean can depend on the time steps. Bare foreign adatoms that are under 1e-20 a site name no solid, unless the face also holds islands of them, or bare carbon chains.", "crowding": "A fragment's binding weakens as in DFT's layers of it, or of one with the same two or more atoms other than H, and steeply beyond the densest, which a small cell can make too sharp for a large ligand. Any other, and NH3, is raised by the layer's spreading pressure times its van der Waals footprint, and if it's volatile by at most its binding. Any attraction in DFT's layers is left out, unless single atoms gather into islands. A gas with a calculated vapour pressure counts as volatile above 1e-4 Pa, a sharp switch that can itself start or stop the growth. Only this cycle's own layers lend their curves, so another cycle on this face may crowd the same fragment differently. A molecule that may lie on top of the layer takes almost no room, so one that evaporates slowly can pile up past a layer. A metal complex's saddle is raised as its reactants are, and any other by the mean of its two sides. There are no hydrogen bonds between unlike species, so NH3 and H2O are hindered too much. In 5678 of our rev-vdW-DF2 calculations of a fragment or a saddle in a layer of another, made after this rule was chosen, the mean rise was 0.52 eV, and 0.80 eV by this rule, whose mean error was 0.50 eV (77% of the rises' mean size). 40% of those layers were of O, CO, Cl or F, and 75% on pure metals. A full layer can jam, since a step's products need their whole size in it, which can give a false lack of growth. Growth can be very sensitive to those sizes: making one residue 7% smaller cut one cycle's a hundredfold, and giving fragments that differ only in H their own sizes, in place of one, moved some onsets by over 200 K, in several functionals alike. The model also assumes that H crowds only H, that bare metal atoms crowd only each other, that a co-reactant's own O, N, halogen, Si, B, Al or Zn species crowd only each other (but for O beside a halide or oxide precursor), and that all the rest crowd each other. In DFT's layers those groups do crowd each other. The assumption stands in for a real layer's defects and for reactions on top of it, so the groups' amounts can add up to more than a real face holds. One further run has a single group. Where a layer was calculated in two cells, and its lone fragment binds more strongly in the wider one than in the narrower, that gain is left out, as is any smaller repulsion."}, "checks_against_measurements": ["This model missed our pass mark against published processes (70% of each outcome right, and temperatures within 50 K, better than guessing their median and 75% in order). So did an earlier version, whose cases guided its changes. It ran at its own doses, on flat faces, and is fitted to no case, but wasn't built blind to any. Growth counted, self-limited or not, at any temperature that the paper tried, unless one foreign solid stayed favoured. The figures are rev-vdW-DF2's. Its new cases are too few for a pass. Of 6 processes that grew the metal, it grew it in 3, but all of those are just old cases with one more dose. In 6 that grew an oxide or a nitride, it grew no metal, but nothing else either. For 7 precursors, its temperatures of decomposition were a mean 219 K from the published ones (42% of the absolute temperature; +162 K with its sign), or 120 K (23%; +40 K) if their carbon can become graphite, against 85 K for guessing their median. Many of the published ones are only upper bounds, and one is disputed. On the old cases, which are no test of the changes, it grew the metal in 19 of the 24 that did (RPBE in 4, and rev-vdW-DF2 in 2 if every adsorbate crowds every other), and wrongly in 3 of the 11 that didn't. It was off by 78 K (16%; +58 K) in 18 lowest reported temperatures of growth, against 47 K for guessing, and by 267 K (50%; +255 K) in 8 of decomposition, or 126 K (24%; +37 K) with graphite, against 86 K. Temperatures outside 50 to 650 °C count as those ends, and without graphite 9 of the 15 precursors didn't decompose below 650 °C. Most of the processes that grew the metal burn the ligands of Ru, Rh or Ir, and none confirms the model's growth from a chloride, or of a silicide or an aluminide.", "Against the tabulated enthalpies of 26 whole reactions of 12 precursors (halides, carbonyls and RuO₄), for each molecule of precursor, the mean absolute error was 1.57 eV (47% of the mean size) in rev-vdW-DF2, 1.59 (47%) in r²SCAN+rVV10, 1.94 (57%) in optB88-vdW and 1.76 (52%) in RPBE. Every one was too far uphill in every method, so the methods' spread doesn't show this error. VASP repeated three of them in all but RPBE, and was a further 0.05 to 0.36 eV uphill (2% to 13% of the error). In rev-vdW-DF2, 93 differences between them of over 0.3 eV (5.1 on average) were 15% off, and 95% had the right sign. So rev-vdW-DF2 missed our pass mark (0.5 eV and 15%). For 3 that burn two precursors' ligands, the mean absolute error was 5.53 eV (8.9% of the mean size) in rev-vdW-DF2, 4.46 (7.1%) in r²SCAN+rVV10, 5.67 (9.1%) in optB88-vdW and 4.88 (7.8%) in RPBE. So rev-vdW-DF2 missed our pass mark (the same).", "Against 15 barriers of small molecules on Ru, Rh, Ir and NiAl, derived from measurements (three are those of functionals that match molecular beams, one of them RPBE), the mean absolute error was 0.41 eV (46% of the mean size) in rev-vdW-DF2, 0.50 (55%) in r²SCAN+rVV10, 0.35 (39%) in optB88-vdW and 0.16 (18%) in RPBE. On average rev-vdW-DF2 put the 7 from the gas 0.56 eV (77%) too low, the 5 splittings on the surface 0.29 eV (31%) too low and the 3 recombinations 0.28 eV (22%) too high. In rev-vdW-DF2, 29 differences between them of over 0.2 eV (0.87 on average) were 58% off, and 86% had the right sign. So rev-vdW-DF2 missed our pass mark (0.2 eV and 25%, with differences under 50% off and 85% right in sign). RPBE met it. Trends between faces are barely tested. No measured case had a halogen, a precursor or a large ligand, or was on Mo or a silicide.", "Against 9 binding energies of H, O and small molecules on Ru, Rh and Ir, derived from measurements, the mean absolute error was 0.33 eV (29% of the mean size) in rev-vdW-DF2, 0.49 (43%) in r²SCAN+rVV10, 0.33 (29%) in optB88-vdW and 0.29 (25%) in RPBE. In rev-vdW-DF2, all of them were too strong. RPBE's error is mostly that of NH₃ and two alkanes, which it binds too weakly or not at all. In rev-vdW-DF2, 7 differences between them of over 0.2 eV (0.61 on average) were 25% off, and 100% had the right sign. So rev-vdW-DF2 missed our pass mark (0.2 eV and 25%, with differences under 50% off and 85% right in sign). Trends between faces are barely tested. No measured case had a halogen, a precursor or a large ligand, or was on Mo or a compound."], "this_network": {"fragments": 87, "steps": {"with a saddle": 121, "with no saddle on their lowest proposed path": 2, "with an estimated top": 4}, "layers": 12}, "how_steps_are_given": "Each functional's list is the reaction energy and the barrier (electronic, in eV), and log10 of the rate constant per second at 200, 300 and 400 °C. All are for the bare face, and count from reactants that lie apart, so crowding changes them. A rate is the constant times each reactant's coverage, and a landing's is for one site at its dose's pressure. The bonds and the prefactor are rev-vdW-DF2's, and the prefactor goes with the electronic barrier at 300 °C. The lists of fastest steps rank only scissions, chosen transfers and desorption, and not additions or most other reverse steps, which may be faster.", "cycle": {"simulation": "rev-vdW-DF2's at 500 °C", "outcome": "self-limited growth, with solid C favoured", "its last cycle's balance for each Ru atom, to two figures, without traces but with side reactions, which an endless supply of gas can make huge": "Ru(CH2CHCH2)2(cod)(g) + 84000 HCHO(g) → Ru(s) + 0.18 CO2(g) + 7.1 C2H2(g) + 84000 CO(g) + 84000 H2(g)", "route": "One closed route along that cycle's net flows, for one unit of Ru. Others run beside it, so its net reaction needn't be the balance.", "net": {"reaction": "Ru(CH2CHCH2)2(cod)(g) + 3 HCHO(g) → Ru(s) + 7 C2H2(g) + 3 CO(g) + 7 H2(g)", "electronic energy, and free energy at 200, 300 and 400 °C with each gas at 1 bar, in eV": {"rev-vdW-DF2": [18.17, 6.74, 4.77, 2.79], "r²SCAN+rVV10": [19.51, 8.07, 6.11, 4.12], "optB88-vdW": [17.62, 6.18, 4.22, 2.23], "RPBE": [15.68, 4.24, 2.28, 0.29]}, "agreement": "The functionals agree on the sign at 300 °C, where they differ by up to 3.83 eV, or 88% of its mean size.", "by_other_methods": {"about": "Enthalpy at 298 K, partly from measurement. The gases and the solid's free atoms are in each method, in Gaussians, with rev-vdW-DF2's vibrations. The atoms condense by their elements' measured enthalpies of sublimation (CRC Handbook, 2000), and a compound forms from its elements in rev-vdW-DF2. It has no spin–orbit coupling, whose lowering of a heavy atom would put deposition further downhill. No rate or simulation uses it. Against the tabulated enthalpies of 12 reductions of gaseous halides and oxides by H₂, the mean absolute error was 0.46 eV (20% of the mean size) in ωB97M-V, 0.55 (23%) in ωB97M(2) and 0.35 (15%) in CCSD(T). So ωB97M-V missed our pass mark (0.5 eV and 15%). On the 26 reactions by which the slabs' methods were checked, the mean absolute error was 0.72 eV (21% of the mean size) in ωB97M-V, 0.85 (25%) in ωB97M(2) and 0.32 (9.4%) in CCSD(T). On the 3 that burn ligands, the mean absolute error was 1.68 eV (2.7% of the mean size) in ωB97M-V, 1.68 (2.7%) in ωB97M(2) and 0.32 (2.1%) in CCSD(T) (on the 1 that gave a value). No scored case had Rh or Ir.", "enthalpy_at_25_°C_eV": {"CCSD(T)": 14.52, "ωB97M-V": 14.66, "ωB97M(2)": 15.31}}}, "doses": [{"dose": "Ru(CH2CHCH2)2(cod)", "sum": "Ru(CH2CHCH2)2(cod)(g) + 2 C* → Ru(s) + 4 CCHCHC* + 7 H2(g)", "steps": [{"step": "Ru(CH2CHCH2)2(cod)(g) → Ru(CH2CHCH2)2(cod)*", "rev-vdW-DF2": [-1.47, 0.0, 3.7, 3.6, 3.6], "r²SCAN+rVV10": [-1.88, 0.0, 3.7, 3.6, 3.6], "optB88-vdW": [-1.45, 0.0, 3.7, 3.6, 3.6], "RPBE": [0.48, 0.48, -5.5, -4.6, -4.0]}, {"step": "Ru(CH2CHCH2)2(cod)* → Ru(CH2CHCH2)(CH2CHCH)(cod)* + H*", "rev-vdW-DF2": [-2.58, 0.21, 11.8, 12.0, 12.2], "r²SCAN+rVV10": [-2.92, 0.23, 11.6, 11.8, 12.0], "optB88-vdW": [-2.2, 0.25, 11.3, 11.6, 11.8], "RPBE": [-1.27, 0.24, 11.5, 11.7, 11.9], "bonds_at_the_saddle": "C–H 1.54 Å", "log10_prefactor": 13.8}, {"step": "Ru(CH2CHCH2)(CH2CHCH)(cod)* → Ru(CH2CHCH2)(cod)* + CH2CHCH*", "rev-vdW-DF2": [-0.14, 0.71, 6.0, 7.4, 8.3], "r²SCAN+rVV10": [-0.21, 0.73, 5.7, 7.2, 8.2], "optB88-vdW": [-0.05, 0.67, 6.4, 7.7, 8.6], "RPBE": [-0.31, 0.48, 8.5, 9.4, 10.1], "bonds_at_the_saddle": "Ru–C 2.96 Å", "log10_prefactor": 13.6}, {"step": "Ru(CH2CHCH2)(cod)* → Ru(cod)* + CH2CHCH2*", "rev-vdW-DF2": [-0.22, 0.23, 11.2, 11.7, 12.0], "r²SCAN+rVV10": [-0.25, 0.27, 10.8, 11.3, 11.7], "optB88-vdW": [-0.23, 0.16, 12.0, 12.3, 12.5], "RPBE": [-0.41, 0.08, 12.8, 13.0, 13.1], "bonds_at_the_saddle": "Ru–C 3.07 Å", "log10_prefactor": 13.7}, {"step": "Ru(cod)* → Ru(cyclo[CCH2CH2CHCHCH2CH2CH])* + H*", "rev-vdW-DF2": [-0.49, 0.21, 11.7, 11.9, 12.0], "r²SCAN+rVV10": [-0.56, 0.21, 11.7, 11.9, 12.0], "optB88-vdW": [-0.36, 0.32, 10.6, 11.0, 11.2], "RPBE": [-0.09, 0.35, 10.3, 10.7, 11.0], "bonds_at_the_saddle": "C–H 1.53 Å", "log10_prefactor": 13.7}, {"step": "Ru(cyclo[CCH2CH2CHCHCH2CH2CH])* → Ru* + cyclo[CCH2CH2CHCHCH2CH2CH]*", "note": "Its top isn't a converged saddle, but is held where a learned potential's was.", "rev-vdW-DF2": [-0.08, 1.02, 2.7, 4.5, 5.8], "r²SCAN+rVV10": [-0.18, 1.01, 2.8, 4.5, 5.8], "optB88-vdW": [0.08, 1.02, 2.7, 4.5, 5.8], "RPBE": [0.38, 1.38, -1.1, 1.3, 3.1], "log10_prefactor": 13.4}, {"step": "cyclo[CCH2CH2CHCHCH2CH2CH]* → cyclo[CCCH2CH2CHCHCH2CH2]* + H*", "rev-vdW-DF2": [-0.56, 0.07, 13.0, 13.1, 13.1], "r²SCAN+rVV10": [-0.59, 0.08, 13.0, 13.1, 13.1], "optB88-vdW": [-0.55, 0.08, 13.0, 13.1, 13.1], "RPBE": [-0.55, 0.06, 13.0, 13.1, 13.1], "bonds_at_the_saddle": "C–H 1.49 Å", "log10_prefactor": 13.7}, {"step": "cyclo[CCCH2CH2CHCHCH2CH2]* → cyclo[CCCH2CH2CHCHCH2CH]* + H*", "rev-vdW-DF2": [-0.34, 0.29, 11.2, 11.5, 11.8], "r²SCAN+rVV10": [-0.36, 0.3, 11.1, 11.4, 11.7], "optB88-vdW": [-0.2, 0.44, 9.6, 10.2, 10.7], "RPBE": [-0.14, 0.49, 9.1, 9.8, 10.3], "bonds_at_the_saddle": "C–H 1.57 Å", "log10_prefactor": 14.1}, {"step": "cyclo[CCCH2CH2CHCHCH2CH]* → cyclo[CCCH2CH2CCHCH2CH]* + H*", "rev-vdW-DF2": [-0.15, 0.31, 11.0, 11.4, 11.7], "r²SCAN+rVV10": [-0.15, 0.32, 10.8, 11.3, 11.6], "optB88-vdW": [-0.11, 0.34, 10.6, 11.1, 11.4], "RPBE": [-0.08, 0.37, 10.3, 10.9, 11.2], "bonds_at_the_saddle": "C–H 1.64 Å", "log10_prefactor": 14.1}, {"step": "cyclo[CCCH2CH2CCHCH2CH]* → cyclo[CCCH2CH2CCCH2CH]* + H*", "rev-vdW-DF2": [-0.38, 0.26, 11.3, 11.7, 11.9], "r²SCAN+rVV10": [-0.47, 0.22, 11.8, 12.1, 12.3], "optB88-vdW": [-0.32, 0.32, 10.7, 11.2, 11.5], "RPBE": [-0.32, 0.32, 10.8, 11.2, 11.5], "bonds_at_the_saddle": "C–H 1.50 Å", "log10_prefactor": 14.0}, {"step": "cyclo[CCCH2CH2CCCH2CH]* → CCH2CH2CCCH2CHC*", "rev-vdW-DF2": [-0.95, 0.44, 8.4, 9.2, 9.7], "r²SCAN+rVV10": [-1.05, 0.43, 8.5, 9.3, 9.8], "optB88-vdW": [-0.97, 0.46, 8.2, 9.0, 9.6], "RPBE": [-1.09, 0.41, 8.7, 9.4, 9.9], "bonds_at_the_saddle": "C–C 1.92 Å", "log10_prefactor": 13.0}, {"step": "CCH2CH2CCCH2CHC* → CCH2CH2CCCHCHC* + H*", "rev-vdW-DF2": [-0.16, 0.68, 7.8, 8.8, 9.5], "r²SCAN+rVV10": [-0.22, 0.69, 7.8, 8.8, 9.5], "optB88-vdW": [-0.06, 0.84, 6.2, 7.4, 8.4], "RPBE": [-0.02, 0.82, 6.4, 7.6, 8.5], "bonds_at_the_saddle": "C–H 1.55 Å", "log10_prefactor": 14.8}, {"step": "CCH2CH2CCCHCHC* → CCHCH2CCCHCHC* + H*", "rev-vdW-DF2": [-0.14, 0.5, 8.7, 9.5, 10.0], "r²SCAN+rVV10": [-0.2, 0.46, 9.1, 9.8, 10.3], "optB88-vdW": [-0.07, 0.58, 7.8, 8.8, 9.4], "RPBE": [0.02, 0.67, 6.9, 8.0, 8.7], "bonds_at_the_saddle": "C–H 1.56 Å", "log10_prefactor": 13.9}, {"step": "CCHCH2CCCHCHC* → CCH2CHC* + CCHCHC*", "rev-vdW-DF2": [-0.5, 0.86, 4.6, 6.2, 7.2], "r²SCAN+rVV10": [-0.59, 0.9, 4.2, 5.8, 6.9], "optB88-vdW": [-0.45, 0.92, 4.1, 5.7, 6.8], "RPBE": [-0.54, 0.88, 4.4, 6.0, 7.0], "bonds_at_the_saddle": "C–C 1.90 Å", "log10_prefactor": 13.7}, {"step": "CCH2CHC* → CCHCHC* + H*", "rev-vdW-DF2": [-0.41, 0.36, 10.3, 10.8, 11.1], "r²SCAN+rVV10": [-0.47, 0.34, 10.6, 11.0, 11.3], "optB88-vdW": [-0.33, 0.46, 9.3, 9.9, 10.4], "RPBE": [-0.29, 0.48, 9.1, 9.8, 10.3], "bonds_at_the_saddle": "C–H 1.50 Å", "log10_prefactor": 14.0}, {"step": "CH2CHCH2* → CH2CHCH* + H*", "rev-vdW-DF2": [-0.32, 0.31, 10.7, 11.1, 11.4], "r²SCAN+rVV10": [-0.4, 0.27, 11.1, 11.4, 11.7], "optB88-vdW": [-0.25, 0.38, 10.0, 10.5, 10.9], "RPBE": [-0.26, 0.36, 10.2, 10.7, 11.0], "bonds_at_the_saddle": "C–H 1.56 Å", "log10_prefactor": 13.8}, {"step": "CH2CHCH* → CH2CHC* + H*", "times": "2", "rev-vdW-DF2": [-0.35, 0.23, 11.4, 11.7, 11.9], "r²SCAN+rVV10": [-0.4, 0.23, 11.4, 11.7, 12.0], "optB88-vdW": [-0.33, 0.25, 11.2, 11.5, 11.8], "RPBE": [-0.34, 0.23, 11.4, 11.7, 11.9], "bonds_at_the_saddle": "C–H 1.57 Å", "log10_prefactor": 13.8}, {"step": "CH2CHC* → CHCHC* + H*", "times": "2", "rev-vdW-DF2": [-0.23, 0.33, 10.7, 11.1, 11.4], "r²SCAN+rVV10": [-0.26, 0.33, 10.7, 11.1, 11.4], "optB88-vdW": [-0.18, 0.38, 10.1, 10.7, 11.0], "RPBE": [-0.17, 0.38, 10.1, 10.7, 11.1], "bonds_at_the_saddle": "C–H 1.59 Å", "log10_prefactor": 14.0}, {"step": "CHCHC* + C* → CCHCHC*", "times": "2", "rev-vdW-DF2": [-0.28, 1.02, 2.0, 3.9, 5.3], "r²SCAN+rVV10": [-0.14, 1.16, 0.5, 2.7, 4.2], "optB88-vdW": [-0.3, 1.04, 1.8, 3.8, 5.1], "RPBE": [-0.34, 1.01, 2.1, 4.0, 5.4], "bonds_at_the_saddle": "C–C 2.00 Å", "log10_prefactor": 12.9}, {"step": "2 H* → H2*, with no saddle by assumption", "times": "7", "note": "Many starts of H2* fell apart as they relaxed on the learned potential PET-MAD, so the simulation lets it split and rejoin with no saddle, beside any path that has one. DFT didn't test that.", "reaction_energy_eV": {"rev-vdW-DF2": 0.71, "r²SCAN+rVV10": 0.77, "optB88-vdW": 0.67, "RPBE": 0.66}}, {"step": "H2* → H2(g)", "times": "7", "rev-vdW-DF2": [0.52, 0.52, 9.1, 9.9, 10.5], "r²SCAN+rVV10": [0.69, 0.69, 7.3, 8.5, 9.3], "optB88-vdW": [0.44, 0.44, 9.9, 10.6, 11.1], "RPBE": [0.28, 0.28, 11.6, 12.0, 12.3], "log10_prefactor": 14.5}, {"step": "Ru* → Ru(s)", "reaction_energy_eV": {"rev-vdW-DF2": -1.34, "r²SCAN+rVV10": -1.37, "optB88-vdW": -1.26, "RPBE": -1.24}}]}, {"dose": "HCHO", "sum": "4 CCHCHC* + 3 HCHO(g) → 7 C2H2(g) + 3 CO(g) + 2 C*", "steps": [{"step": "CCHCHC* → CHCHC* + C*", "times": "4", "rev-vdW-DF2": [0.28, 1.3, -0.4, 1.9, 3.6], "r²SCAN+rVV10": [0.14, 1.3, -0.4, 2.0, 3.6], "optB88-vdW": [0.3, 1.33, -0.7, 1.7, 3.4], "RPBE": [0.34, 1.35, -1.0, 1.5, 3.2], "bonds_at_the_saddle": "C–C 2.00 Å", "log10_prefactor": 13.4}, {"step": "CHCHC* → CCHC* + H*", "times": "4", "rev-vdW-DF2": [0.09, 0.65, 7.6, 8.6, 9.3], "r²SCAN+rVV10": [0.06, 0.66, 7.5, 8.5, 9.2], "optB88-vdW": [0.17, 0.73, 6.7, 7.9, 8.7], "RPBE": [0.14, 0.7, 7.0, 8.1, 8.9], "bonds_at_the_saddle": "C–H 1.67 Å", "log10_prefactor": 14.3}, {"step": "HCHO(g) → HCHO*", "times": "3", "rev-vdW-DF2": [-1.39, 0.0, 5.2, 5.1, 5.1], "r²SCAN+rVV10": [-1.61, 0.0, 5.2, 5.1, 5.1], "optB88-vdW": [-1.36, 0.0, 5.2, 5.1, 5.1], "RPBE": [-0.59, 0.0, 5.2, 5.1, 5.0]}, {"step": "CCHC* → CHC* + C*", "times": "4", "rev-vdW-DF2": [-0.33, 0.91, 4.3, 5.9, 7.1], "r²SCAN+rVV10": [-0.47, 0.86, 4.7, 6.3, 7.4], "optB88-vdW": [-0.3, 0.95, 3.9, 5.6, 6.8], "RPBE": [-0.27, 0.96, 3.7, 5.5, 6.7], "bonds_at_the_saddle": "C–C 1.90 Å", "log10_prefactor": 13.9}, {"step": "HCHO* → HCO* + H*", "times": "3", "rev-vdW-DF2": [-0.42, 0.13, 13.0, 13.1, 13.1], "r²SCAN+rVV10": [-0.5, 0.1, 13.0, 13.1, 13.1], "optB88-vdW": [-0.33, 0.21, 12.5, 12.7, 12.8], "RPBE": [-0.37, 0.14, 13.0, 13.1, 13.1], "bonds_at_the_saddle": "C–H 1.52 Å", "log10_prefactor": 14.2}, {"step": "HCO* → CH* + O*", "times": "3", "rev-vdW-DF2": [-1.34, 0.81, 4.7, 6.1, 7.2], "r²SCAN+rVV10": [-1.51, 0.89, 3.9, 5.5, 6.6], "optB88-vdW": [-1.33, 0.83, 4.5, 6.0, 7.1], "RPBE": [-1.19, 0.87, 4.0, 5.6, 6.7], "bonds_at_the_saddle": "C–O 1.78 Å", "log10_prefactor": 13.3}, {"step": "CH* + C* → CHC*", "times": "3", "rev-vdW-DF2": [0.3, 1.35, -1.4, 1.1, 2.9], "r²SCAN+rVV10": [0.41, 1.48, -2.8, 0.0, 1.9], "optB88-vdW": [0.32, 1.36, -1.5, 1.1, 2.8], "RPBE": [0.26, 1.31, -0.9, 1.5, 3.2], "bonds_at_the_saddle": "C–C 2.12 Å", "log10_prefactor": 13.0}, {"step": "CHC* + H* → C2H2*", "times": "7", "rev-vdW-DF2": [0.07, 0.75, 5.4, 6.8, 7.8], "r²SCAN+rVV10": [0.15, 0.8, 4.9, 6.4, 7.5], "optB88-vdW": [0.02, 0.75, 5.4, 6.9, 7.8], "RPBE": [0.01, 0.74, 5.5, 6.9, 7.9], "bonds_at_the_saddle": "C–H 1.59 Å", "log10_prefactor": 13.4}, {"step": "C2H2* → C2H2(g)", "times": "7", "rev-vdW-DF2": [3.22, 3.22, -17.1, -11.2, -7.1], "r²SCAN+rVV10": [3.5, 3.5, -20.1, -13.7, -9.2], "optB88-vdW": [3.0, 3.0, -14.8, -9.3, -5.5], "RPBE": [2.42, 2.42, -8.7, -4.2, -1.1], "log10_prefactor": 17.1}, {"step": "C* + O* → CO*", "times": "3", "rev-vdW-DF2": [0.25, 2.28, -10.4, -6.1, -3.2], "r²SCAN+rVV10": [0.44, 2.51, -12.7, -8.1, -4.8], "optB88-vdW": [0.18, 2.3, -10.6, -6.3, -3.3], "RPBE": [-0.21, 2.21, -9.6, -5.5, -2.6], "bonds_at_the_saddle": "C–O 1.77 Å", "log10_prefactor": 13.9}, {"step": "CO* → CO(g)", "times": "3", "rev-vdW-DF2": [2.03, 2.03, -5.3, -1.7, 0.8], "r²SCAN+rVV10": [2.22, 2.22, -7.3, -3.4, -0.6], "optB88-vdW": [1.99, 1.99, -4.8, -1.3, 1.1], "RPBE": [1.65, 1.65, -1.2, 1.7, 3.7], "log10_prefactor": 16.2}]}]}, "competing_reactions": {"fastest_steps_of_each_reactant_and_ligand": {"Ru(CH2CHCH2)2(cod)*": [{"step": "Ru(CH2CHCH2)2(cod)* → Ru(CH2CHCH2)(CH2CCH2)(cod)* + H*", "rev-vdW-DF2": [-2.12, 0.35, 11.9, 12.1, 12.3], "r²SCAN+rVV10": [-2.43, 0.32, 12.2, 12.4, 12.5], "optB88-vdW": [-1.65, 0.52, 10.1, 10.6, 11.0], "RPBE": [-0.76, 1.12, 3.8, 5.4, 6.5], "bonds_at_the_saddle": "C–H 1.38 Å", "log10_prefactor": 15.2}, {"step": "Ru(CH2CHCH2)2(cod)* → Ru(CH2CHCH2)(CH2CHCH)(cod)* + H*", "values": "as above"}, {"step": "Ru(CH2CHCH2)2(cod)* → Ru(CH2CHCH2)(cod)* + CH2CHCH2*", "note": "Its top isn't a converged saddle, but is held where a learned potential's was.", "rev-vdW-DF2": [-2.39, 0.43, 9.5, 10.2, 10.7], "r²SCAN+rVV10": [-2.73, 0.46, 9.3, 10.0, 10.5], "optB88-vdW": [-2.0, 0.44, 9.5, 10.2, 10.7], "RPBE": [-1.31, 0.44, 9.5, 10.2, 10.7], "log10_prefactor": 14.0}, {"step": "Ru(CH2CHCH2)2(cod)* → Ru(CH2CHCH2)2(cod)(g)", "rev-vdW-DF2": [1.47, 1.47, 1.4, 4.2, 6.1], "r²SCAN+rVV10": [1.88, 1.88, -3.0, 0.6, 3.0], "optB88-vdW": [1.45, 1.45, 1.6, 4.3, 6.2], "RPBE": [-0.48, 0.0, 13.0, 13.1, 13.1], "log10_prefactor": 17.1}], "HCHO*": [{"step": "HCHO* → HCO* + H*", "values": "as above"}, {"step": "HCHO* → CH2* + O*", "rev-vdW-DF2": [-1.17, 0.83, 5.0, 6.5, 7.6], "r²SCAN+rVV10": [-1.35, 0.89, 4.5, 6.0, 7.2], "optB88-vdW": [-1.08, 0.82, 5.2, 6.7, 7.7], "RPBE": [-1.02, 0.85, 4.9, 6.4, 7.5], "bonds_at_the_saddle": "C–O 2.03 Å", "log10_prefactor": 13.8}, {"step": "HCHO* → HCHO(g)", "rev-vdW-DF2": [1.39, 1.39, 3.1, 5.5, 7.2], "r²SCAN+rVV10": [1.61, 1.61, 0.8, 3.6, 5.6], "optB88-vdW": [1.36, 1.36, 3.5, 5.8, 7.4], "RPBE": [0.59, 0.59, 11.7, 12.6, 13.1], "log10_prefactor": 17.8}], "CH2CHCH2*": [{"step": "CH2CHCH2* → CH2CHCH* + H*", "values": "as above"}, {"step": "CH2CHCH2* → CH2CCH2* + H*", "rev-vdW-DF2": [-0.11, 0.4, 9.6, 10.3, 10.7], "r²SCAN+rVV10": [-0.1, 0.45, 9.2, 9.9, 10.4], "optB88-vdW": [-0.12, 0.36, 10.1, 10.7, 11.1], "RPBE": [-0.14, 0.32, 10.5, 11.0, 11.3], "bonds_at_the_saddle": "C–H 1.62 Å", "log10_prefactor": 13.8}], "cod*": [{"step": "cod* → cyclo[CCH2CH2CHCHCH2CH2CH]* + H*", "rev-vdW-DF2": [-0.43, 0.15, 12.5, 12.6, 12.7], "r²SCAN+rVV10": [-0.47, 0.15, 12.5, 12.6, 12.7], "optB88-vdW": [-0.38, 0.2, 12.0, 12.2, 12.4], "RPBE": [-0.34, 0.22, 11.8, 12.0, 12.2], "bonds_at_the_saddle": "C–H 1.54 Å", "log10_prefactor": 14.0}, {"step": "cod* → cod(g)", "rev-vdW-DF2": [2.36, 2.36, -7.3, -2.7, 0.5], "r²SCAN+rVV10": [2.85, 2.85, -12.5, -7.0, -3.1], "optB88-vdW": [2.04, 2.04, -3.9, 0.2, 3.0], "RPBE": [0.11, 0.11, 13.0, 13.1, 13.1], "log10_prefactor": 18.1}]}, "the_precursor_alone": {"about": "One dose and purge of the precursor on the clean face at 400 °C, in rev-vdW-DF2's simulation.", "gases_given_off_less_taken_up_per_nm2": {"H2(g)": 9.4, "Ru(CH2CHCH2)2(cod)(g)": -1.2}, "left_on_each_nm2": {"CCHCHC*": 4.4}, "one_of_its_routes": "Ru(CH2CHCH2)2(cod)(g) → Ru(s) + 7/2 CCHCHC* + 15/2 H2(g)", "steps": [{"step": "Ru(CH2CHCH2)2(cod)(g) → Ru(CH2CHCH2)2(cod)*", "values": "as above"}, {"step": "Ru(CH2CHCH2)2(cod)* → Ru(CH2CHCH2)(CH2CCH2)(cod)* + H*", "times": "1/2", "values": "as above"}, {"step": "Ru(CH2CHCH2)2(cod)* → Ru(CH2CHCH2)(CH2CHCH)(cod)* + H*", "times": "1/2", "values": "as above"}, {"step": "Ru(CH2CHCH2)(CH2CCH2)(cod)* → Ru(CH2CHCH2)(cod)* + CH2CCH2*", "times": "1/2", "rev-vdW-DF2": [-0.38, 0.45, 7.4, 8.4, 9.1], "r²SCAN+rVV10": [-0.39, 0.52, 6.7, 7.8, 8.6], "optB88-vdW": [-0.46, 0.32, 8.9, 9.6, 10.1], "RPBE": [-0.69, 0.3, 9.0, 9.7, 10.2], "bonds_at_the_saddle": "Ru–C 3.10 Å", "log10_prefactor": 12.4}, {"step": "Ru(CH2CHCH2)(CH2CHCH)(cod)* → Ru(CH2CHCH2)(cod)* + CH2CHCH*", "times": "1/2", "values": "as above"}, {"step": "Ru(CH2CHCH2)(cod)* → Ru(cod)* + CH2CHCH2*", "values": "as above"}, {"step": "Ru(cod)* → Ru(cyclo[CCH2CH2CHCHCH2CH2CH])* + H*", "values": "as above"}, {"step": "Ru(cyclo[CCH2CH2CHCHCH2CH2CH])* → Ru* + cyclo[CCH2CH2CHCHCH2CH2CH]*", "values": "as above"}, {"step": "cyclo[CCH2CH2CHCHCH2CH2CH]* → cyclo[CCCH2CH2CHCHCH2CH2]* + H*", "values": "as above"}, {"step": "cyclo[CCCH2CH2CHCHCH2CH2]* → cyclo[CCCH2CH2CHCHCH2CH]* + H*", "values": "as above"}, {"step": "cyclo[CCCH2CH2CHCHCH2CH]* → cyclo[CCCH2CH2CCHCH2CH]* + H*", "values": "as above"}, {"step": "cyclo[CCCH2CH2CCHCH2CH]* → cyclo[CCCH2CH2CCCH2CH]* + H*", "values": "as above"}, {"step": "cyclo[CCCH2CH2CCCH2CH]* → CCH2CH2CCCH2CHC*", "values": "as above"}, {"step": "CCH2CH2CCCH2CHC* → CCH2CH2CCCHCHC* + H*", "values": "as above"}, {"step": "CCH2CH2CCCHCHC* → CCHCH2CCCHCHC* + H*", "values": "as above"}, {"step": "CCHCH2CCCHCHC* → CCH2CHC* + CCHCHC*", "values": "as above"}, {"step": "CCH2CHC* → CCHCHC* + H*", "values": "as above"}, {"step": "CH2CHCH2* → CH2CHCH* + H*", "values": "as above"}, {"step": "CH2CCH2* → CH2CCH* + H*", "times": "1/2", "rev-vdW-DF2": [-0.5, 0.41, 9.6, 10.2, 10.7], "r²SCAN+rVV10": [-0.56, 0.44, 9.4, 10.0, 10.5], "optB88-vdW": [-0.38, 0.46, 9.1, 9.8, 10.3], "RPBE": [-0.44, 0.44, 9.3, 10.0, 10.4], "bonds_at_the_saddle": "C–H 1.62 Å", "log10_prefactor": 13.8}, {"step": "CH2CHCH* → CH2CHC* + H*", "times": "3/2", "values": "as above"}, {"step": "CH2CCH* → CH2C* + CH*", "times": "1/2", "rev-vdW-DF2": [-0.5, 0.78, 4.8, 6.2, 7.2], "r²SCAN+rVV10": [-0.6, 0.8, 4.5, 6.0, 7.0], "optB88-vdW": [-0.54, 0.76, 5.0, 6.4, 7.4], "RPBE": [-0.48, 0.77, 4.9, 6.3, 7.3], "bonds_at_the_saddle": "C–C 2.04 Å", "log10_prefactor": 13.1}, {"step": "CH2CHC* → CHCHC* + H*", "times": "3/2", "values": "as above"}, {"step": "CH2C* → CHC* + H*", "times": "1/2", "rev-vdW-DF2": [-0.1, 0.81, 6.2, 7.5, 8.4], "r²SCAN+rVV10": [-0.18, 0.77, 6.6, 7.8, 8.7], "optB88-vdW": [0.03, 0.94, 4.8, 6.3, 7.4], "RPBE": [0.05, 0.93, 4.9, 6.4, 7.4], "bonds_at_the_saddle": "C–H 1.48 Å", "log10_prefactor": 14.6}, {"step": "CHC* → CH* + C*", "times": "1/2", "rev-vdW-DF2": [-0.3, 1.04, 2.1, 3.9, 5.3], "r²SCAN+rVV10": [-0.41, 1.07, 1.8, 3.7, 5.1], "optB88-vdW": [-0.32, 1.03, 2.2, 4.0, 5.4], "RPBE": [-0.26, 1.05, 2.0, 3.9, 5.2], "bonds_at_the_saddle": "C–C 2.12 Å", "log10_prefactor": 13.1}, {"step": "CH* → C* + H*", "rev-vdW-DF2": [0.05, 0.84, 5.2, 6.6, 7.6], "r²SCAN+rVV10": [-0.04, 0.82, 5.4, 6.8, 7.8], "optB88-vdW": [0.11, 0.9, 4.6, 6.1, 7.2], "RPBE": [0.12, 0.9, 4.7, 6.2, 7.2], "bonds_at_the_saddle": "C–H 1.62 Å", "log10_prefactor": 14.1}, {"step": "CHCHC* + C* → CCHCHC*", "times": "3/2", "values": "as above"}, {"step": "2 H* → H2*, with no saddle by assumption", "times": "15/2", "values": "as above"}, {"step": "H2* → H2(g)", "times": "15/2", "values": "as above"}, {"step": "Ru* → Ru(s)", "values": "as above"}]}, "by_thermodynamics": {"about": "Each reactant's most favourable overall reaction by itself or with the film, whatever its rate, among the calculated solids and this network's gases, by rev-vdW-DF2's free energy at 300 °C.", "Ru(CH2CHCH2)2(cod)": {"reaction": "Ru(CH2CHCH2)2(cod)(g) → Ru(s) + 17/2 C(s) + 11/2 CH4(g)", "electronic energy, and free energy at 200, 300 and 400 °C with each gas at 1 bar, in eV": {"rev-vdW-DF2": [-6.22, -9.61, -10.24, -10.86], "r²SCAN+rVV10": [-6.38, -9.77, -10.4, -11.01], "optB88-vdW": [-6.31, -9.7, -10.33, -10.94], "RPBE": [-6.24, -9.63, -10.26, -10.87]}, "agreement": "The functionals agree on the sign at 300 °C, where they differ by up to 0.16 eV, or 2% of its mean size."}, "HCHO": {"reaction": "HCHO(g) → 1/2 CO2(g) + 1/2 CH4(g)", "electronic energy, and free energy at 200, 300 and 400 °C with each gas at 1 bar, in eV": {"rev-vdW-DF2": [-1.35, -1.21, -1.19, -1.17], "r²SCAN+rVV10": [-1.45, -1.31, -1.29, -1.28], "optB88-vdW": [-1.33, -1.19, -1.17, -1.15], "RPBE": [-1.36, -1.22, -1.21, -1.19]}, "agreement": "The functionals agree on the sign at 300 °C, where they differ by up to 0.12 eV, or 10% of its mean size."}}, "decomposition_in_the_gas": {"method": "Single points in Gaussian bases in our DFT code, on PBE0-D3(BJ) structures, for the single steps that a search with the learned potential OrbMol-v2 found likeliest. Saddles have transition-state theory's rates, and bonds that break without one a ceiling, from rejoining at every collision. The rates are for 10 Pa of the vapour in 100 Pa of N2, and are forward ones alone, so less is lost where the products rejoin. Surfaces, chains and routes of several steps aren't counted, and can be far faster. Against 5 measured rates of silanes' and aluminium alkyls' eliminations at high pressure, the rates were off by a mean factor of 18.1 in ωB97M-V, 19.8 in PBE0-D3(BJ) and 86.0 in r²SCAN-D4. As free-energy barriers, in ωB97M-V, 8 differences between them of over 0.2 eV (0.68 on average) were 29% off, and 100% had the right sign. So ωB97M-V missed our pass mark (tenfold, with differences under 50% off and 85% right in sign). No transition metal's rate was checked, nor the slowing at low pressure. These rates aren't in the simulation.", "Ru(CH2CHCH2)2(cod)": {"fastest_at_400_°C": "Ru(CH2CHCH2)2(cod) → Ru(CH2CHCH2)2 + cod", "doubts": ["A cyclic diene can pass its hydrogens to the metal and on to another ligand, or lose them as H2, in several steps, which the total lacks.", "Some of these results are doubtful; see the notes after them."], "log10 of a ceiling on the calculated channels' forward rate per second at 200, 300 and 400 °C": {"ωB97M-V": [-3.5, 0.9, 3.9], "PBE0-D3(BJ)": [-3.3, 1.1, 4.2], "r²SCAN-D4": [-2.5, 1.7, 4.6], "ωB97M(2)": [-7.9, -2.9, 0.6], "CCSD(T)": [-6.0, -1.3, 2.0]}, "notes_on_the_results": {"doubts": ["ωB97M-V's energy of Ru(CH2CHCH2)2(cod) → Ru(CH2CHCH2)2 + cod is 29 kJ/mol below CCSD(T)'s 273 (both electronic), so the main value is unsure.", "The energy of Ru(CH2CHCH2)2(cod) → Ru(CH2CHCH2)2 + cod by ωB97M(2) lies 37 kJ/mol outside the other functionals' 244 to 254 (all electronic). Either side may be wrong."]}}, "HCHO": {"fastest_at_400_°C": "HCHO → CO + H2", "log10 of the calculated channels' forward rate per second at 200, 300 and 400 °C": {"ωB97M-V": [-27.2, -20.6, -16.0], "PBE0-D3(BJ)": [-26.6, -20.1, -15.5], "r²SCAN-D4": [-25.1, -18.9, -14.5], "ωB97M(2)": [-28.1, -21.3, -16.5], "CCSD(T)": [-27.1, -20.5, -15.9]}}}}, "simulated_growth": {"about": "Simulated every 25 °C. Growth is the metal's atoms a nm² in the last cycle, and counts from 0.15. It's unlimited, as in chemical vapour deposition, if it's over 30 or if a dose of the precursor by itself still deposits over a quarter as much after 200 to 1,900 s of it, on the shared steps, which lack any traps or routes that this cycle's add. That deposit may then still be changing, by tenfold or more. What one reactant deposits otherwise is named at about that share, and etching is a net loss of the metal. Such rates assume an endless supply of gas. Self-limited growth needn't be saturated, since the cycle may clear the residues that stop a reactant by itself. A window is where growth is self-limited, the metal's share of the deposit is within 9 at.% of the film's, the precursor doesn't go on depositing with its residues, and no foreign solid is named. One is named only if it's favoured at the end of every dose (in unlimited growth, of the precursor's), among the elements and the incomplete set of compounds, nearly all binary, that were calculated. The face also has to hold over one atom a nm² of each of its foreign elements, even if only in whole ligands, so a solid may be favoured within a window too. Of several, the one that gains most for each of its atoms is named, though another may be more stable. All four functionals put every checked deposition from a halide, a carbonyl or RuO4 too far uphill, by about half of its enthalpy's mean size, so a lack of growth, or etching, may be false even where they agree.", "doubt": "The precursor's carbon has no sink in the model's main runs, so any that stays shuts the face, and limits the growth by assumption. A lack of deposition by the precursor alone, or a window's upper end, is therefore no sign that it's stable. In the other limit, if its carbon can also become graphite with no barrier, which may be too easy, the precursor alone first goes on depositing at 350 °C in rev-vdW-DF2. Only bare C atoms and chains become graphite, so any other fragments can jam the face, and delay that by over 100 K.", "rev-vdW-DF2": {"outcomes": {"50 to 475 °C": "no growth of Ru, with solid C favoured", "500 to 650 °C": "self-limited growth, with solid C favoured"}, "°C": [100, 150, 200, 250, 300, 350, 400], "Ru in a cycle": [0, 0, 0, 0, 0, 0, 0], "Ru from the precursor alone, with no sink for its carbon": [0, 0, 0, 0, 0, 0, 0], "Ru from the precursor alone, if its residues can form solids, and its carbon graphite, with no barrier": [0.02, 0, 0, 0, 0, 2.2, 2.2], "C left in broken ligands by its first dose": [15, 17, 17, 18, 18, 18, 18], "at_400_°C_where_the_cycles_give_no_growth": {"left_on_each_nm2": {"CCHCHC*": 4.4, "O*": 4.0}, "most_limiting_step": "C2* + O* → CCO*, in the dose and purge of Ru(CH2CHCH2)2(cod). Its barrier on the bare face is 2.10 eV. Made ten times faster both ways, it raises the growth a few cycles later from 4.9e-08 to 0.0028, the most of 52 tried that pile up no residue. Over the last 20 of 200 more cycles the mean growth is 0.0028 with that haste, and 4.9e-08 without."}}, "r²SCAN+rVV10": {"outcomes": {"50 °C": "no growth of Ru", "75 to 525 °C": "no growth of Ru, with solid C favoured", "550 to 650 °C": "self-limited growth, with solid C favoured"}, "°C": [100, 150, 200, 250, 300, 350, 400], "Ru in a cycle": [0, 0, 0, 0, 0, 0, 0], "Ru from the precursor alone, with no sink for its carbon": [0, 0, 0, 0, 0, 0, 0], "Ru from the precursor alone, if its residues can form solids, and its carbon graphite, with no barrier": [0.0094, 0, 0, 0, 0, 0, 2.2], "C left in broken ligands by its first dose": [15, 17, 17, 17, 18, 18, 18], "at_400_°C_where_the_cycles_give_no_growth": {"left_on_each_nm2": {"CCHCHC*": 4.4, "O*": 4.0}}}, "optB88-vdW": {"outcomes": {"50 to 475 °C": "no growth of Ru, with solid C favoured", "500 to 650 °C": "self-limited growth, with solid C favoured"}, "°C": [100, 150, 200, 250, 300, 350, 400], "Ru in a cycle": [0, 0, 0, 0, 0, 0, 0], "Ru from the precursor alone, with no sink for its carbon": [0, 0, 0, 0, 0, 0, 0], "Ru from the precursor alone, if its residues can form solids, and its carbon graphite, with no barrier": [0, 0, 0, 0, 0, 2.2, 2.3], "C left in broken ligands by its first dose": [16, 17, 17, 18, 18, 18, 18], "at_400_°C_where_the_cycles_give_no_growth": {"left_on_each_nm2": {"CCHCHC*": 4.4, "O*": 4.0}, "most_limiting_step": "C2* + O* → CCO*, in the dose and purge of Ru(CH2CHCH2)2(cod). Its barrier on the bare face is 2.11 eV. Made ten times faster both ways, it raises the growth a few cycles later from 0.00038 to 0.0057, the most of 40 tried that pile up no residue. Over the last 20 of 200 more cycles the mean growth is 0.0057 with that haste, and 0.00038 without."}}, "RPBE": {"outcomes": {"50 °C": "no growth of Ru", "75 to 125 °C": "no growth of Ru, with solid C favoured", "150 to 225 °C": "no growth of Ru", "250 to 650 °C": "no growth of Ru, with solid C favoured"}, "°C": [100, 150, 200, 250, 300, 350, 400], "Ru in a cycle": [0, 0, 0, 0, 0, 0, 0], "Ru from the precursor alone, with no sink for its carbon": [0, 0, 0, 0, 0, 0, 0], "Ru from the precursor alone, if its residues can form solids, and its carbon graphite, with no barrier": [0, 0, 0, 0, 0, 0, 0], "C left in broken ligands by its first dose": [0, 0, 0, 0, 0, 0, 0], "at_400_°C_where_the_cycles_give_no_growth": {"left_on_each_nm2": {"C*": 2.8, "CCHCHC*": 0.98, "O*": 0.86, "C2*": 0.29}, "most_limiting_step": "None was found within a few cycles, but making C2H2* → C2H2(g) ten times faster both ways helps later. Over the last 20 of 200 more cycles the mean growth is 4.5e-05 with that haste, and 1.1e-05 without. No other step was followed so long."}}, "rev-vdW-DF2, if every adsorbate crowds every other": {"50 to 650 °C": "no growth of Ru, with solid C favoured"}}, "one_simulated_cycle": {"about": "Cycle 5 of rev-vdW-DF2's simulation at 500 °C, on each nm². Only the largest amounts are given.", "doses": [{"dose": "Ru(CH2CHCH2)2(cod)", "gases_given_off_less_taken_up": {"H2(g)": 1.5, "CO(g)": 0.3, "Ru(CH2CHCH2)2(cod)(g)": -0.24}, "left_after_its_purge": {"CCHCHC*": 4.2, "C2*": 0.12}}, {"dose": "HCHO", "gases_given_off_less_taken_up": {"HCHO(g)": -20000, "CO(g)": 20000, "H2(g)": 20000, "C2H2(g)": 1.7, "CO2(g)": 0.044}, "left_after_its_purge": {"CCHCHC*": 3.1, "C*": 0.95, "C2*": 0.33, "O*": 0.31}}]}, "simulated_window_up_to_400_°C": {"rev-vdW-DF2": "none", "r²SCAN+rVV10": "none", "optB88-vdW": "none", "RPBE": "none", "agreement": "No functional has one.", "rev-vdW-DF2, if every adsorbate crowds every other": "none"}}